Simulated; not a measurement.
{"formula": "La3Co", "space_group": "Pnma", "property": "Bader charges", "method": {"name": "r²SCAN, with Bader's analysis of the density", "program": "our DFT code", "known_error": "In our tests on over 100 crystals, our DFT code's and VASP's mean charges of an element differed by 0.01 e in the median, and by about 0.3 e at most, in perchlorates, where our DFT code's match a calculation with all the electrons."}, "notes": ["A Bader charge is not an oxidation state: in a salt it's usually smaller, and in an alloy it also counts how the atoms share the space.", "Our own script averages the atoms' charges, and gives any maximum of the density on a bond between two like atoms of a non-metal or metalloid to those atoms.", "Electrons between the atoms, as in an electride, count as an atom's unless the density has a maximum there.", "The remaining notes are on the crystal's structure and ground state.", "r²SCAN puts the magnetic metals Cr, Fe and Co too low in energy beside many of their compounds, so one that has been made can seem unstable, most of all where that element is among its competing phases."], "caution": "The crystal's structure or ground state is in some doubt; see the notes after the results.", "structure": {"cell": {"a": 7.027, "b": 10.043, "c": 6.788}, "sites": [["La", "4c", 0.0777, 0.25, 0.1294], ["La", "8d", 0.1451, 0.0681, 0.672], ["Co", "4c", 0.3658, 0.25, 0.9526]], "relaxed_in": "r²SCAN", "starting_structure": "a calculated one from the Materials Project"}, "values": {"mean_charges_e": {"La": 0.55, "Co": -1.65}, "mean_basin_volumes_Å3": {"La": 31.4, "Co": 25.5}}, "ground_state": {"method": "r²SCAN", "program": "our DFT code", "energy_above_hull_meV_per_atom": 29, "magnetic_order": "ferromagnetic"}, "notes_on_the_results": {"notes": ["The remaining notes are on the crystal's structure and ground state.", "DFT often gives a metal weak moments that the real one lacks, so this one's may not be real."]}, "run_times": {"this_property": ["Our DFT code, r²SCAN single point with Bader charges, 2 runs (16 atoms, 200 k-points, spin-polarised): 1.8 to 2.0 min each on 16 vCPUs (AMD EPYC)."]}}